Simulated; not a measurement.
{"compound": "Cr(C6H9)(C5H5)(CO)2", "formula": "C13H14CrO2", "g_per_mol": 254.2, "ligands_with_charges_guessed_from_their_bond_lengths": {"C6H9": "C1=CCCC[CH-]1, bound by 3 C", "C5H5": "c1cc[cH-]c1, bound by 5 C", "CO": "[C-]#[O+], bound by 1 C"}, "crystal": "The start is a measured structure (at 193 K, 2004, doi:10.1021/om030690q; COD 4062529). As it's used here, it's in P2_1/c and is made of molecules, with 4 C13H14CrO2 in a primitive cell.", "method": "Plane-wave PAW DFT in VASP 6.6.1, at 520 eV, without spin–orbit coupling. rev-vdW-DF2 relaxed the crystal, with its cell and in its starting symmetry unless a mode at Γ proved clearly unstable, and the free molecule. r²SCAN-D4, r²SCAN+rVV10 and, in all but the dearest crystals, PBE0-D4 are single points on those structures. The compound is taken to stay this crystal and to evaporate whole: melting, other crystal forms, the loss of a ligand and decomposition weren't calculated, so a value doesn't show that it can be sublimed. Each molecule is in a cube that keeps it over 9 Å from its images, with a dipole correction. The crystal's k-mesh is 2×2×2 for its energies, in a primitive cell of 7.3×12.0×13.0 Å, and repeats over at least 10.5 Å for its relaxation. PBE0's exact exchange is cut off at 7 Å in both phases. No larger or smaller molecule was tried in the vapour. Every method shares rev-vdW-DF2's harmonic vibrations. The crystal has no thermal expansion or disorder, which overstates the entropy of sublimation and the pressure. The gas is ideal, with one conformer and any mirror image. Above its melting point the real pressure is the liquid's, which is lower. The vibrations come from finite differences, of 0.007 Å in the gas and 0.007 Å in the crystal, in a cell of 240 atoms at one k-point, with Phonopy and no dipole–dipole correction. Imaginary modes count as real, and none as under 8 cm⁻¹. By our own approximation, each group that can turn has a weak further spring, so that its entropy tends to a free rotor's and doesn't grow without limit.", "known_errors": ["In a check against measurements, rev-vdW-DF2 met our marks for enthalpies and temperatures, but missed our mark for changes between like compounds. They're mostly halides, carbonyls, cyclopentadienyls and β-diketonates, with no amide or alkoxide. Some vibrations, single points and gases' shapes were redone after its first scores.", "On 69 measured crystals the enthalpy's mean error was 13% in rev-vdW-DF2, 13% in r²SCAN-D4, 19% in r²SCAN+rVV10 and 11% in PBE0-D4, with biases of +8%, +3%, +17% and +3%. Part of that is the measurements', as two of one compound differ by 13% on average, in the 39 that have several. In rev-vdW-DF2 the change between 92 like pairs was off by 14 kJ/mol (81% of its mean size), with the right sign in 40 of the 53 changes of 10 kJ/mol or more.", "On 29, the kelvins at which a measured pressure is reached were off by 8%, 12%, 8% and 12%, in that order of methods, and the pressures by a mean 1.0, 1.6, 1.0 and 1.7 powers of ten. For the 16 metal-organics, hypothetical packings included, log10 of the calculated pressure over the measured one averaged +1.2, +1.9, +0.1 and +2.4, and 9 M(acac)3's entropies of sublimation were 12 to 20% too high, which r²SCAN+rVV10's high enthalpies offset.", "Hypothetical packings were off by 24% in 25 enthalpies and 15% in 6 temperatures, in rev-vdW-DF2. The worst temperature, ZrBr4's, was off by -44%.", "A second DFT program, our DFT code, repeated 44 early crystals' static energies on the same structures. It differed by a mean 1.5% in r²SCAN+rVV10, but was always lower in rev-vdW-DF2: by 4 to 7% for compounds with carbon, and by up to 18% for halides.", "In small crystals, 680 eV (six tested) or finer grids (five) moved the static energies by 0.6% at most. Another 3 Å on the least vacuum and the mesh's least repeat (eleven) moved them by up to 0.3%, or 2% in SbI3. A larger cell for the vibrations moved six crystals' entropies by up to 1.6%, and their lowest optical modes by up to 7%, but in 39 whose first cell had forces of over 0.04 eV/Å it moved the entropy by up to 6%, and in 17 of those a low mode by 10 to 58%. ", "For a random 30 early molecules of over 35 atoms, a longer search of the gas's shapes, from another seed, gained at most 0.6 kJ/mol (0.3% of the static energy). "], "spin": {"net_unpaired_electrons": "0", "about": "No other spin of the crystal's own molecule was calculated."}, "sublimation": [{"change": "Cr(C6H9)(C5H5)(CO)2, crystal → Cr(C6H9)(C5H5)(CO)2, gas", "static_energy_kJ_per_mol": {"rev-vdW-DF2": 105.9, "r²SCAN-D4": 95.1, "r²SCAN+rVV10": 110.2, "PBE0-D4": 91.2, "range": "19.0 kJ/mol, 19% of their mean size"}, "enthalpy_at_298_K_kJ_per_mol": {"rev-vdW-DF2": 100.6, "r²SCAN-D4": 89.9, "r²SCAN+rVV10": 104.9, "PBE0-D4": 85.9, "range": "19.0 kJ/mol, 20% of their mean size"}, "entropy_at_298_K_and_1_bar_J_per_mol_K": 209, "zero_point_change_kJ_per_mol": -3.3}], "vapour_pressure_over_the_crystal": {"°C": [25, 50, 100, 150], "log10_Pa": {"r²SCAN-D4": [0.2, 1.4, 3.3, 4.8], "r²SCAN+rVV10": [-2.4, -1.0, 1.2, 2.9], "PBE0-D4": [0.9, 2.1, 3.9, 5.3]}, "K_at_which_it_is_133_Pa_(1_Torr)": {"rev-vdW-DF2": 381, "r²SCAN-D4": 340, "r²SCAN+rVV10": 398, "PBE0-D4": 325, "range": "73 K, 20% of their mean size"}}, "parts_of_the_first_static_energy_kJ_per_mol": {"parting_the_rigid_molecules_in_rev-vdW-DF2": 107.5, "their_relaxing_in_the_gas_in_rev-vdW-DF2": -1.6, "the_D4_term_of_r²SCAN-D4": 59.2, "the_D4_term_of_PBE0-D4": 97.1}, "in_rev-vdW-DF2": {"mean_bonds_Å": {"measured": {"Cr–C": 2.134}, "relaxed_crystal": {"Cr–C": 2.125}, "gas": {"Cr–C": 2.124}}, "crystal": {"density_g_per_cm3": 1.561, "short_contacts_between_molecules_Å": {"C···H": 2.58, "O···H": 2.42, "H···H": 2.29, "Cr···C": 4.36}, "lowest_optical_modes_at_Γ_cm-1": "33 40 42 45 49 49 51 53 59 59 62 67", "space_group": "P2_1/c", "hall_symbol": "-P 2ybc", "cell_Å_and_degrees": [13.027, 7.269, 12.032, 90.0, 108.309, 90.0], "fractional_sites": "Cr 0.7988 0.1922 0.7560; O 0.8909 0.8862 0.9220; O 0.7785 0.9142 0.5678; C 0.8523 0.0061 0.8562; C 0.7851 0.0239 0.6425; C 0.6202 0.8480 0.7573; C 0.5729 0.9617 0.6455; C 0.6401 0.9602 0.8701; C 0.6225 0.1520 0.6520; C 0.6854 0.1506 0.8628; C 0.6439 0.2538 0.7578; C 0.9593 0.2900 0.7638; C 0.8829 0.3655 0.6617; C 0.9350 0.3599 0.8637; C 0.8112 0.4802 0.6983; C 0.8434 0.4768 0.8230; H 0.6977 0.7890 0.7564; H 0.5661 0.7312 0.7574; H 0.5812 0.8848 0.5696; H 0.4848 0.9815 0.6282; H 0.5626 0.9794 0.8893; H 0.6935 0.8816 0.9443; H 0.5971 0.2302 0.5699; H 0.7102 0.2285 0.9449; H 0.6326 0.4026 0.7582; H 0.0250 0.1967 0.7656; H 0.8815 0.3422 0.5720; H 0.9799 0.3288 0.9545; H 0.7434 0.5569 0.6407; H 0.8047 0.5488 0.8785"}, "gas": {"Cr(C6H9)(C5H5)(CO)2": {"search": "The learned potential OrbMol-v2 relaxed 32 shaken starts, with any groups turned, and no other isomer tried. DFT relaxed the shape that it has in the crystal's start, and the potential's lowest. They ended within 0.3 kJ/mol. One ring was then turned halfway to its next atom and it was relaxed again, which gained under 0.3 kJ/mol, if anything.", "ligand_atoms_at_bonding_distance": "Cr has 10 C", "dipole_D": 3.99, "symmetry_within_0.3_Å": {"symmetry_number": 1}, "lowest_modes_cm-1": "39 71 93 121 138 149 155 217 249 281 325 333", "structure_Å": "Cr -0.219 0.380 0.184; O -0.853 -2.165 1.598; O 2.553 -0.008 1.205; C -0.592 -1.180 1.010; C 1.467 0.124 0.772; C 1.362 -2.358 -1.134; C 2.019 -1.097 -1.711; C -0.133 -2.460 -1.462; C 1.154 0.143 -1.592; C -0.866 -1.136 -1.358; C -0.239 0.038 -1.859; C -0.802 1.610 1.879; C -0.049 2.426 0.980; C -1.992 1.195 1.205; C -0.768 2.505 -0.241; C -1.965 1.747 -0.102; H 1.490 -2.360 -0.041; H 1.886 -3.253 -1.507; H 3.000 -0.936 -1.236; H 2.218 -1.240 -2.792; H -0.264 -2.812 -2.505; H -0.605 -3.220 -0.819; H 1.648 1.081 -1.872; H -1.956 -1.202 -1.455; H -0.794 0.820 -2.377; H -0.519 1.347 2.895; H 0.905 2.901 1.194; H -2.777 0.569 1.620; H -0.446 3.035 -1.135; H -2.719 1.595 -0.872"}}}, "run_times": ["r²SCAN single point on a molecule, to choose its spin, in VASP (30 atoms): 181 s on 16 vCPUs (AMD EPYC).", "rev-vdW-DF2 relaxation of a crystal and its cell in VASP (120 atoms): 1,682 s on 16 vCPUs (Intel Xeon).", "rev-vdW-DF2 force constants of a crystal by finite differences in VASP, 6 runs (240 atoms): 3,495 to 6,930 s each on 32 vCPUs (AMD EPYC, Intel Xeon).", "phonons and free energies from the force constants, in Phonopy (120 atoms): 5 s on 4 vCPUs (AMD EPYC).", "single points on a crystal, up to r²SCAN+rVV10, in VASP (120 atoms): 659 s on 16 vCPUs (Intel Xeon).", "single points on a crystal, up to PBE0, in VASP (120 atoms): 6,534 s on 32 vCPUs (AMD EPYC).", "rev-vdW-DF2 single point on a molecule in its crystal's shape, in VASP (30 atoms): 152 s on 16 vCPUs (AMD EPYC).", "a search of a molecule's shapes, with the learned potential OrbMol-v2 (30 atoms): 85 s on 8 vCPUs (Intel Xeon).", "rev-vdW-DF2 relaxation of a molecule in VASP, 3 runs (30 atoms): 859 to 998 s each on 16 vCPUs (AMD EPYC).", "rev-vdW-DF2 force constants of a molecule by finite differences in VASP, 3 runs (30 atoms): 1,104 to 1,489 s each on 16 vCPUs (AMD EPYC, Intel Xeon).", "single points on a molecule, up to r²SCAN+rVV10, in VASP (30 atoms): 434 s on 16 vCPUs (Intel Xeon).", "single points on a molecule, up to PBE0, in VASP (30 atoms): 301 s on 16 vCPUs (AMD EPYC)."]}